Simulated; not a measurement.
{"formula": "Mn2Al5Ge5", "space_group": "Cmcm", "property": "relaxed structure and formation energy", "method": {"name": "r²SCAN", "program": "dft", "known_error": "On magnetic metals in our tests, it missed measured formation enthalpies by 0.08 eV per atom and volumes by 2% on average. Its competing phases and elements may have used any of our builds. Put on one zero, their energies agreed within 0.13 meV per atom in nine of ten, but about one magnetic run in fifty ended in another state."}, "notes": ["A learned potential took the relaxation's first steps, and DFT finished it. No distortion of lower symmetry was looked for, except any that an order of spins or orbitals brings, so the crystal may be unstable against one.", "The hull is built from a list of measured and predicted phases of these elements, in the same method. Most of those were relaxed by a learned potential and then loosely by DFT, which in a few left the potential's cell as it was.", "In our tests the cohesive energies of 22 transition metals missed by 0.4 eV per atom on average, and a compound carries its elements' errors in proportion.", "The states at the Fermi level are averaged over about 0.1 eV.", "A label such as Al1 counts that element's sites, in the structure's order.", "The formation energy is relative to antiferromagnetic δ-Mn (lower in r²SCAN than its usual form), fcc Al and diamond Ge.", "Our list of phases has no other structure of this formula, so none was compared.", "r²SCAN can give a metal moments that are too large, or that the real one lacks, and can choose the wrong order."], "structure": {"cell": {"a": 5.402, "b": 12.721, "c": 11.461}, "sites": [["Mn", "8g", 0.2499, 0.1035, 0.25], ["Al", "4c", 0, 0.2831, 0.25], ["Al", "8f", 0, 0.0458, 0.6279], ["Al", "8f", 0, 0.3333, 0.5502], ["Ge", "4c", 0, 0.7768, 0.25], ["Ge", "8f", 0, 0.1565, 0.0601], ["Ge", "8f", 0, 0.4617, 0.1316]], "relaxed_in": "r²SCAN", "before_relaxation": {"source": "a guess, made by putting other elements into another crystal's structure, and relaxing or resizing it with learned potentials", "space_group": "Cmcm", "cell": {"a": 5.391, "b": 12.751, "c": 11.318}, "sites": [["Mn", "8g", 0.2473, 0.1054, 0.25], ["Al", "4c", 0, 0.2865, 0.25], ["Al", "8f", 0, 0.0459, 0.6278], ["Al", "8f", 0, 0.3312, 0.549], ["Ge", "4c", 0, 0.7773, 0.25], ["Ge", "8f", 0, 0.1555, 0.0608], ["Ge", "8f", 0, 0.4655, 0.1295]]}}, "values": {"formation_energy_eV_per_atom": -0.025, "energy_above_hull_meV_per_atom": 115, "cohesive_energy_eV_per_atom": 3.68, "band_gap_eV": 0.0, "states_at_fermi_level_per_eV_per_atom": 0.34, "unenhanced_sommerfeld_coefficient_mJ_per_K2_per_mol_of_atoms": 0.8, "density_g_per_cm3": 5.13, "volume_Å3_per_atom": 16.41, "magnetic_order": "antiferromagnetic", "kind_of_order_is_decided_in_this_method": true, "net_moment_μB_per_formula_unit": 0.0, "dimensions_of_bonding": 3, "is_polar": false, "nearest_neighbours_Å": {"Al–Ge": 2.57, "Mn–Ge": 2.59}, "neighbours": {"Mn": "5 Ge (1 at 2.59, 2 at 2.63 and 2 at 2.65 Å), 5 Al (1 at 2.65, 2 at 2.72 and 2 at 2.78 Å) and 2 Mn at 2.70 Å", "Al1 and Al3": "6 Ge at 2.58 to 2.77 Å and 2 Mn at 2.65 to 2.78 Å", "Al2": "5 Ge at 2.57 to 2.70 Å, 2 Mn at 2.72 Å and 2 Al at 2.80 and 3.16 Å", "Ge1 and Ge2": "2 Mn at 2.59 to 2.65 Å and 6 Al at 2.57 to 2.71 Å", "Ge3": "2 Mn at 2.63 Å, 5 Al (2 at 2.65, 2 at 2.70 and 1 at 2.77 Å) and 1 Ge at 2.71 Å"}, "lowest_mixture_of_other_formulas": [{"formula": "Ge", "share_of_atoms": 0.417}, {"formula": "Mn3Al10", "space_group": "P6_3/mmc", "share_of_atoms": 0.361, "formation_energy_eV_per_atom": -0.214, "structure_is_from": "the Materials Project"}, {"formula": "Mn3Al5", "space_group": "I4/mmm", "share_of_atoms": 0.222, "formation_energy_eV_per_atom": -0.283, "structure_is_from": "Alexandria"}], "energy_above_that_mixture_meV_per_atom": 115}, "notes_on_the_results": {"notes": ["The relaxed crystal is itself among the listed phases, one built by analogy."]}, "run_times": {"relaxation_and_ground_state": ["The learned potential PET-OMat, first guess at the structure, which DFT may not use (24 atoms): 10 s on 4 vCPUs (AMD EPYC).", "r²SCAN single point (24 atoms, 24 k-points, spin-polarised): 25 s on 4 vCPUs (AMD EPYC).", "r²SCAN single point, 21 runs: from 9 s (24 atoms, 108 k-points, light settings) to 83 s (48 atoms, 120 k-points, spin-polarised) on 16 vCPUs (AMD EPYC), summing to 10 min.", "r²SCAN relaxation, 3 runs (spin-polarised): from 38 s (24 atoms, 120 k-points, 5 steps) to 57 s (48 atoms, 60 k-points, 7 steps) on 16 vCPUs (AMD EPYC), summing to 2.4 min.", "r²SCAN single point with band energies (48 atoms, 120 k-points, bands at 93 k-points, spin-polarised): 2.8 min on 16 vCPUs (AMD EPYC).", "Together these used 4.2 vCPU-hours."]}}